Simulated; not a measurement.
{"formula": "BaV(BO3)2", "space_group": "R-3", "property": "lattice thermal conductivity", "of": {"temperature_K": 300}, "method": {"name": "harmonic phonons by finite displacements in r²SCAN+U", "program": "Our DFT code for the forces and phonopy 4.13 for the interpolation, with our own scripts for the force constants and sums", "known_error": "In our tests of r²SCAN, 11 of 136 crystals with a measured structure had an imaginary mode, and in 7 crystals whose lowest mode was at 20i to 73i cm⁻¹, VASP's lay within 9 cm⁻¹ of it."}, "notes": ["Wavevectors q are in the reciprocal axes of the conventional cell.", "The remaining notes are on the crystal's structure and ground state.", "r²SCAN+U can choose the wrong magnetic order, or give one to a crystal that really has none.", "A U can give moments to a compound with one d electron that really has none, as it does the metal SrVO₃, and VO₂, whose ions really pair."], "caution": "Some of these results are doubtful; see the notes after them.", "structure": {"cell": {"a": 5.019, "c": 16.246}, "sites": [["Ba", "3a", 0, 0, 0], ["V", "3b", 0, 0, 0.5], ["B", "6c", 0, 0, 0.2321], ["O", "18f", 0.0218, 0.4733, 0.9029]], "relaxed_in": "r²SCAN+U (U = 1 eV on V)", "starting_structure": "a calculated one from the Alexandria database"}, "values": {"conductivity_W_per_m_K": null}, "ground_state": {"method": "r²SCAN+U", "program": "our DFT code", "energy_above_hull_meV_per_atom": 41, "magnetic_order": "ferromagnetic", "kind_of_order_is_decided_in_this_method": false}, "notes_on_the_results": {"notes": ["No conductivity was calculated, since the Boltzmann equation needs every phonon to be real.", "There are imaginary modes at 1 of the 4 wavevectors that were calculated. The lowest calculated mode is 36i cm⁻¹ at q = (0, 0, 3/2). It has 64% of its kinetic energy on O and 31% on Ba. O moves furthest. So the crystal would distort at 0 K, unless zero-point motion prevents it. Heat can make such a structure stable, which harmonic phonons can't show.", "The remaining notes are on the crystal's structure and ground state.", "The magnetic order is undecided, since the lowest states are too close to rank with confidence.", "The gap depends on the order: in r²SCAN+U and on the same k-points, another state, with opposed spins and no net moment, has a gap that is 0.09 eV wider."]}, "run_times": {"this_property": ["Our DFT code, r²SCAN+U single point (10 atoms, 200 k-points, spin-polarised): 15 s on 4 vCPUs (AMD EPYC).", "Our DFT code, r²SCAN+U single point, 50 runs (spin-polarised): from 13 s (10 atoms, 200 k-points) to 41 s (20 atoms, 100 k-points) on 16 vCPUs (AMD EPYC), summing to 24 min.", "Our DFT code, PBEsol+U single point, 5 runs (10 atoms, spin-polarised): from 5 s (50 k-points, light settings) to 14 s (400 k-points) on 4 vCPUs (AMD EPYC), summing to 37 s.", "Our DFT code, PBEsol+U search for the lowest filling of the orbitals, 2 runs (10 atoms, 25 k-points, spin-polarised, light settings): 6 to 35 s each on 4 vCPUs (AMD EPYC).", "Our DFT code, PBEsol+U relaxation (10 atoms, 81 k-points, spin-polarised, 6 steps): 13 s on 4 vCPUs (AMD EPYC).", "Our DFT code, PBEsol+U single point with band energies (10 atoms, 400 k-points, bands at 139 k-points, spin-polarised): 14 s on 16 vCPUs (AMD EPYC).", "Our DFT code, PBEsol+U single point with band energies, 2 runs (10 atoms, 400 k-points, spin-polarised): 15 s (bands at 38 k-points) and 17 s (bands at 51 k-points) on 4 vCPUs (AMD EPYC).", "Our DFT code, PBEsol+U DFPT permittivity and Born charges with their ground state (10 atoms, 200 k-points, further k-points of its own for the field's response, spin-polarised): 17 s on 16 vCPUs (AMD EPYC).", "phonopy, phonon spectrum and thermal properties from given force constants (10 atoms): 5 s on 4 vCPUs (Intel Xeon).", "phonopy, phonon density of states from given force constants (10 atoms): 3 s on 4 vCPUs (Intel Xeon).", "Together these used 6.6 vCPU-hours."]}}